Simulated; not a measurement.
{"formula": "InGaO3", "space_group": "R-3", "property": "point defect", "of": {"defect": "interstitial In"}, "method": {"name": "r²SCAN supercell at one k-point, searched from several starting structures in PBEsol, corrected for its size, and set against HSE06's band edges", "program": "VASP 6.6.1, with our DFT code for the band edges and the permittivity, and pydefect 0.10.1 for the correction", "known_error": "This sort of defect wasn't checked systematically, but donors' levels deeper than 0.1 eV were 0.4 eV from measured ones on average, and anion vacancies' 0.6 eV; formation energies were 0.5 eV off for Schottky and Frenkel pairs, nearly all in halides, and a like calculation of neutral oxygen vacancies was 0.8 eV off."}, "notes": ["Charges from +3 to +1 were calculated, in a supercell of 80 atoms whose images lie 10.5 Å apart. There, at one mean-value k-point, away from Γ, VASP relaxed six defect structures with PBEsol, and then, with r²SCAN, the best at each charge that the defect held. A relaxation stops, often at its first step in the second functional, once it is predicted to gain under 4 meV more in the first or 8 meV in the second, and that gain is counted. One that runs out of steps may have up to 50 meV left. The size correction (after Kumagai and Oba) uses a static permittivity of 12.1 to 16.2 by axis.", "The remaining notes are on the crystal's structure and ground state.", "The gap of an oxide of Zn, Cd, In or tetravalent Sn in r²SCAN is often half the real one."], "caution": "Some of these results are doubtful; see the notes after them.", "structure": {"cell": {"a": 5.226, "c": 14.113}, "sites": [["In", "6c", 0, 0, 0.1382], ["Ga", "6c", 0, 0, 0.3504], ["O", "18f", 0.0223, 0.3797, 0.9216]], "relaxed_in": "r²SCAN", "starting_structure": "a calculated one from the Alexandria database"}, "values": {"host_band_gap_eV": 3.42, "stable_charges": [3, 2, 1, 0], "further_charges_may_be_stable": true, "transition_levels": [{"charges": "+3/+2", "above_valence_band_eV": 3.27, "below_conduction_band_eV": 0.15, "kind": "shallow donor"}, {"charges": "+2/+1", "above_valence_band_eV": 3.35, "below_conduction_band_eV": 0.07, "kind": "shallow donor"}, {"charges": "+1/0", "above_valence_band_eV": 3.4, "below_conduction_band_eV": 0.02, "kind": "shallow donor"}], "formation_energy_with_fermi_level_at_valence_band_top_eV": {"+3": -5.55, "+2": -2.29, "+1": 1.06, "0": 4.46}, "formation_energy_with_fermi_level_in_mid_gap_eV": -0.43, "growth_for_these_energies": {"favours_the_defect": "most", "chemical_potentials_from_elements_at_0_K_eV": {"In": -0.03}, "in_equilibrium_with": ["the phases into which the crystal would decompose, in its place", "solid Ga₂O₃ from the Materials Project", "solid InO from Alexandria"]}, "opposite_growth": {"chemical_potentials_from_elements_at_0_K_eV": {"In": -2.98}, "in_equilibrium_with": ["the phases into which the crystal would decompose, in its place", "O₂ gas at 1000 K and 1 bar", "solid Ga₂O₃ from the Materials Project"], "adds_to_formation_energy_eV": 2.95}}, "ground_state": {"method": "r²SCAN", "program": "our DFT code", "energy_above_hull_meV_per_atom": 44, "magnetic_order": "none"}, "notes_on_the_results": {"notes": ["Aligned by the mean electrostatic potential, HSE06's valence-band top lies 0.77 eV below r²SCAN's, and its conduction-band bottom 0.21 eV above r²SCAN's, whose gap is 2.44 eV with the supercell's settings. Unless it is said below, a deep level stays put while those edges move, so its depth changes by that edge's shift.", "The level (+3/+2) is shallow: no deeper state of its electron was found by a search that began in PBEsol, and a hydrogen-like model with a calculated band mass of 0.22 free-electron masses binds it by roughly 0.15 eV. The level (+2/+1) is shallow: no deeper state of its electron was found by a search that began in PBEsol, and a hydrogen-like model with a calculated band mass of 0.22 free-electron masses binds it by roughly 0.068 eV. The level (+1/0) is shallow: no supercell had that charge, and a hydrogen-like model with a calculated band mass of 0.22 free-electron masses binds it by roughly 0.017 eV.", "At a charge of +3, it has 6 O at 2.12 Å and 2 Ga at 2.57 Å.", "These energies put the crystal 42 meV per atom above its competing phases of other formulas, so it is taken as level with them, which narrows the chemical potentials' range or fixes them. From its element at 0 K, whatever else that would form, it costs 0.03 eV less.", "No run was made at a charge of 0, so a deeper state there isn't ruled out. No run was made at a negative charge, since the search stops where PBEsol shows no level of the defect's own for more electrons, so such a state isn't ruled out.", "O₂ is taken as no richer than at 1000 K and 1 bar, and all else is at 0 K. With the Fermi level less than 1.85 eV above the valence-band top its energy is below zero, so it would form until it had pushed the Fermi level back.", "The size correction reaches 2.2 eV, so the energy at a charge of +3 is less sure. Only its likeliest places were calculated, so a lower one may have been missed. Only the nearest neighbours are listed, so longer bonds may be left out. HSE06 often makes so wide a gap too narrow, by a few tenths of an eV or, in the widest, by over 2 eV, so levels may lie further from one edge or both than is given, and one just inside the true gap may be missed. The edges' error also passes into the formation energies of charged states, and of those with a shallow or localised carrier.", "The remaining notes are on the crystal's structure and ground state.", "The crystal lies 44 meV per atom above another structure of this formula, a measured one (COD 4031807) in space group P6_3/mmc."]}, "run_times": {"this_property": ["Our DFT code, r²SCAN single point (10 atoms, 98 k-points): 7 s on 4 vCPUs (AMD EPYC).", "Our DFT code, HSE06 single point with band energies (10 atoms, 98 k-points, bands at 3 k-points): 50 s on 16 vCPUs (AMD EPYC).", "Our DFT code, r²SCAN single point with band energies (10 atoms, 196 k-points, bands at 4 k-points): 9 s on 4 vCPUs (AMD EPYC).", "Our DFT code, r²SCAN DFPT Γ-point phonons, permittivity and Born charges with their ground state (10 atoms, 5×5×5 k-mesh, further k-points of its own for the field's response): 31 s on 16 vCPUs (AMD EPYC).", "pydefect, finite-size charge corrections, 7 runs: 2 s each on 4 vCPUs (AMD EPYC), summing to 14 s.", "Its runs, timed or not, include those on the perfect crystal, and any on an element, but not those behind its hull of competing phases."]}}